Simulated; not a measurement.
{"molecule": "Pd(PF3)2", "what": "How bis(trifluorophosphine)palladium ionises, takes up an electron and breaks into ions, in the gas", "formula": "F6P2Pd", "ligands": {"PF3": "trifluorophosphine"}, "about": "Each species is calculated as one molecule in vacuum, in its lowest form found. Molecules are chosen to fill series, and some have never been made.", "series": ["The ions of M(PF3)2, in the gas", "The ions of Pd(PF3)ₙ, in the gas", "Ions by the loss of PF3 from M(PF3)2, in the gas", "Ions by the loss of PF3 from Pd(PF3)ₙ, in the gas"], "method": {"program": "PySCF 2.15.1, with density fitting. Our own code converges most of its orbitals, by direct minimisation, moves the atoms, and does some of its sums in a faster order.", "structures": "Relaxed in ωB97X-D3(BJ) and def2-TZVP (def2-SVP on C and H past 12 atoms), with core potentials beyond Kr, and with diffuse s and p functions for an anion. Differences of its forces gave the harmonic vibrations. Hirshfeld's charges and spins rest on spherical, spin-restricted Hartree–Fock atoms in their ground configurations, with fractional fillings.", "search": "A neutral's shapes, conformers and spins were searched with the learned potential OrbMol-v2, and then with DFT. Each ion was relaxed in its likely spins, first in def2-SVP, from the neutral's structure, from forms that the potential proposed and, with up to 8 atoms, from stretched and bent ones. It's the lowest form that any start reached, even if its bonds changed. Other isomers weren't searched for, and may lie lower.", "energies": "Differences of single points on those structures, with all electrons and scalar relativity (X2C), in x2c-TZVPPall with diffuse s, p and d functions (on H, x2c-TZVPall with a diffuse s). Each electronic state is the lowest found in ωB97X-D3(BJ), and the other methods start from it. Open shells are unrestricted, and so is a singlet where that was found to lower it. The main method is ωB97M-V, whose VV10 term is added after convergence, and B2GP-PLYP is a double hybrid. Each species has the spin that is lowest in ωB97M-V, unless all three other functionals put another lower. PBE0, and r²SCAN more so, tend to spread a hole or an extra electron too widely, which makes such ions too stable. An anion counts only if it holds its electron, in ωB97M-V and at its own structure, since the energy of one that doesn't depends on the basis.", "shared_terms": "Every method's value includes the same spin–orbit shift, from two-component X2C with Boettger's screening, in a split-valence basis, with 30% exact and 70% non-collinear Slater exchange, whose spin part is scaled where a transition metal's spin would otherwise change. In tests that scaling itself lowered a state by up to 0.14 eV (2% of an ionisation energy), and which states had it isn't recorded. The shift can also miss much of a degenerate level's lowering, which matters most in small radicals of heavy metals. Adiabatic values and thresholds are for 0 K, with the same unscaled zero-point energies. Vertical ones have none. An affinity is positive where the anion lies below the neutral.", "neutrals_whose_search_was_refined_in_PBE0-D3(BJ)_in_dft": ["Pd(PF3)2", "Pd(PF3)", "PF3"]}, "checks_against_measurements": ["On 24 measured vertical ionisation energies of transition metals' compounds (d⁰ and d¹⁰ halides and oxides, metallocenes and two carbonyls), ωB97M-V is off by a mean of 0.22 eV (2.3%), which passes the limit of 5% that was set beforehand, as do its trends. It had no case like this one, so this counts as unchecked.", "On 23 measured adiabatic ionisation energies of transition metals' compounds (small oxides, carbonyls, Cp compounds and three monofluorides), ωB97M-V is off by a mean of 0.22 eV (2.9%), which passes the limit of 5% that was set beforehand, as do its trends. It had no case like this one, so this counts as unchecked.", "On 36 measured adiabatic electron affinities of transition metals' compounds (mostly oxides and carbonyls, with only two halides), ωB97M-V is off by a mean of 0.20 eV (9.8%), which passes the limit of 12% that was set beforehand, as do its trends. It had no case like this one, so this counts as unchecked.", "On 14 measured vertical detachment energies (two thirds of them of metal halides' closed-shell anions), ωB97M-V is off by a mean of 0.13 eV (2.7%), but that is too few to judge. It gave no value for 1 more. Its mean signed error is -2.0%, and its largest is 0.22 eV. Its differences between related molecules are 17% off, and 5 of the 5 that are clearly not zero have the right sign. The other methods' mean errors are PBE0-D3(BJ) 11.1% on 14, r²SCAN-D4 15.0% on 14, B2GP-PLYP-D3(BJ) 5.4% on 14, CCSD(T) 1.2% on 14.", "On 16 measured thresholds of dissociative ionisation (of halomethanes, three hydrides and three carbonyls), ωB97M-V is off by a mean of 0.25 eV (2.1%), which passes the limit of 3% that was set beforehand, as do its trends. It had no case like this one, so this counts as unchecked.", "Vertical affinities and the other thresholds have no check of their own."], "check_of_the_search": "120 of these molecules, of up to 25 atoms, were drawn at random and calculated again from other starts, with twice the search. Of 63 main-group ones, 59 kept their ionisation energies and adiabatic affinity within 0.05 eV (about 0.5% of an ionisation energy), and in 1 a value changed by over 0.2 eV or only one search found the ion. Of 57 with a transition metal, 54 kept their ionisation energies and adiabatic affinity within 0.05 eV (about 0.5% of an ionisation energy), and in none a value changed by over 0.2 eV or only one search found the ion.", "check_in_a_second_code": "Psi4 1.11 repeated ωB97M-V's single points for 56 small molecules drawn at random, from its own first guess and with no search for the electronic state. Of 99 adiabatic ionisation energies and affinities, 88 agree within 0.02 eV (about 0.2% of an ionisation energy, or 1% of an affinity), and 9 differ by over 0.1 eV. In 8 of those Psi4's total energies are the higher, as they would be if it stopped in a higher state. The median difference is 0.3 meV. ", "ionisation": {"vertical_ionisation_energy": {"eV": {"ωB97M-V": 9.2, "PBE0-D3(BJ)": 9.2, "r²SCAN-D4": 9.23, "B2GP-PLYP-D3(BJ)": 9.51}, "agreement": "They agree on its sign, and span 0.31 eV (3% of ωB97M-V's).", "of_which_eV": {"spin–orbit": -0.03}}, "adiabatic_ionisation_energy": {"eV": {"ωB97M-V": 8.34, "PBE0-D3(BJ)": 8.36, "r²SCAN-D4": 8.51, "B2GP-PLYP-D3(BJ)": 8.63}, "agreement": "They agree on its sign, and span 0.29 eV (3% of ωB97M-V's).", "of_which_eV": {"zero-point": 0.03, "spin–orbit": -0.01}}, "the_ion's_relaxation_from_the_neutral's_structure_in_ωB97M-V_eV": -0.9, "the_orbital_that_is_emptied_in_ωB97M-V": {"percent_on": {"Pd 4d": 64, "P 3p": 11, "P 3s": 8, "Pd 5s": 8, "F 2p": 4}, "rms_radius_Å": 1.4, "without_that_electron_it_is_a": "doublet"}}, "attachment": {"vertical_electron_affinity": {"eV": {"ωB97M-V": 0.37, "PBE0-D3(BJ)": 0.52, "r²SCAN-D4": 0.6, "B2GP-PLYP-D3(BJ)": 0.48}, "agreement": "They agree on its sign, and span 0.23 eV (62% of ωB97M-V's).", "of_which_eV": {"spin–orbit": 0.01}}, "adiabatic_electron_affinity": {"eV": {"ωB97M-V": 0.68, "PBE0-D3(BJ)": 0.83, "r²SCAN-D4": 0.97, "B2GP-PLYP-D3(BJ)": 0.78}, "agreement": "They agree on its sign, and span 0.29 eV (43% of ωB97M-V's).", "of_which_eV": {"zero-point": 0.04, "spin–orbit": 0.01}}, "anion's_vertical_detachment_energy": {"eV": {"ωB97M-V": 0.99, "PBE0-D3(BJ)": 1.14, "r²SCAN-D4": 1.23, "B2GP-PLYP-D3(BJ)": 1.12}, "agreement": "They agree on its sign, and span 0.24 eV (24% of ωB97M-V's).", "of_which_eV": {"spin–orbit": 0.01}}, "the_ion's_relaxation_from_the_neutral's_structure_in_ωB97M-V_eV": -0.26, "the_extra_electron's_orbital_in_the_relaxed_anion_in_ωB97M-V": {"percent_on": {"P 3p": 48, "Pd 5s": 10, "F 2p": 8, "beyond the free atoms' filled and partly filled shells": 30}, "rms_radius_Å": 2.5, "without_that_electron_it_is_a": "singlet"}}, "breaking": {"a_threshold_is": "The least energy that an electron has to bring, for two parts at rest in their lowest forms. An ion can appear later than that, since no barrier or rate of breaking is calculated, and attachment happens only at the molecule's resonances, which aren't calculated either. A negative threshold means that the step gives out energy. To break a bond into neutrals or an ion pair, an electron usually has to excite the molecule first, which can take several eV more than the energy given. Only the breaks that are listed were calculated, and another, such as one within a ligand or the loss of H2 or HX, may need less.", "breaks": [{"parts": [{"species": "Pd(PF3)", "name": "(trifluorophosphine)palladium", "spins": {"Pd(PF3)": "singlet", "Pd(PF3)⁺": "doublet", "Pd(PF3)⁻": "doublet"}, "in_ωB97M-V_eV": {"adiabatic ionisation energy": 8.4, "adiabatic electron affinity": 0.52}}, {"species": "PF3", "name": "phosphorus trifluoride", "spins": {"PF3": "singlet", "PF3⁺": "doublet", "PF3⁻": "doublet"}, "in_ωB97M-V_eV": {"adiabatic ionisation energy": 11.4, "adiabatic electron affinity": -0.36}}], "thresholds": [{"bond dissociation energy at 0 K": "Pd(PF3)2 → Pd(PF3) + PF3", "eV": {"ωB97M-V": 1.17, "PBE0-D3(BJ)": 1.33, "r²SCAN-D4": 1.47, "B2GP-PLYP-D3(BJ)": 1.38}, "agreement": "They agree on its sign, and span 0.30 eV (26% of ωB97M-V's).", "of_which_eV": {"zero-point": -0.04, "spin–orbit": 0.0}}, {"dissociative ionisation": "e⁻ + Pd(PF3)2 → Pd(PF3)⁺ + PF3 + 2 e⁻", "eV": {"ωB97M-V": 9.56, "PBE0-D3(BJ)": 9.76, "r²SCAN-D4": 10.01, "B2GP-PLYP-D3(BJ)": 10.05}, "agreement": "They agree on its sign, and span 0.49 eV (5% of ωB97M-V's).", "of_which_eV": {"zero-point": -0.03, "spin–orbit": -0.02}, "dissociation_energy_of_Pd(PF3)2⁺_into_these_in_ωB97M-V_eV": 1.22}, {"dissociative ionisation": "e⁻ + Pd(PF3)2 → Pd(PF3) + PF3⁺ + 2 e⁻", "eV": {"ωB97M-V": 12.57, "PBE0-D3(BJ)": 12.52, "r²SCAN-D4": 12.49, "B2GP-PLYP-D3(BJ)": 12.63}, "agreement": "They agree on its sign, and span 0.14 eV (1% of ωB97M-V's).", "of_which_eV": {"zero-point": -0.01, "spin–orbit": 0.0}, "dissociation_energy_of_Pd(PF3)2⁺_into_these_in_ωB97M-V_eV": 4.23}, {"dissociative attachment": "e⁻ + Pd(PF3)2 → Pd(PF3)⁻ + PF3", "eV": {"ωB97M-V": 0.65, "PBE0-D3(BJ)": 0.62, "r²SCAN-D4": 0.6, "B2GP-PLYP-D3(BJ)": 0.65}, "agreement": "They agree on its sign, and span 0.05 eV (8% of ωB97M-V's).", "of_which_eV": {"zero-point": -0.07, "spin–orbit": 0.0}, "dissociation_energy_of_Pd(PF3)2⁻_into_these_in_ωB97M-V_eV": 1.32}, {"dissociative attachment": "e⁻ + Pd(PF3)2 → Pd(PF3) + PF3⁻", "eV": {"ωB97M-V": 1.53, "PBE0-D3(BJ)": 1.54, "r²SCAN-D4": 1.64, "B2GP-PLYP-D3(BJ)": 1.72}, "agreement": "They agree on its sign, and span 0.19 eV (12% of ωB97M-V's).", "of_which_eV": {"zero-point": -0.12, "spin–orbit": 0.0}, "dissociation_energy_of_Pd(PF3)2⁻_into_these_in_ωB97M-V_eV": 2.21}, {"ion pair": "e⁻ + Pd(PF3)2 → Pd(PF3)⁺ + PF3⁻ + e⁻", "eV": {"ωB97M-V": 9.93, "PBE0-D3(BJ)": 9.97, "r²SCAN-D4": 10.18, "B2GP-PLYP-D3(BJ)": 10.39}, "agreement": "They agree on its sign, and span 0.46 eV (5% of ωB97M-V's).", "of_which_eV": {"zero-point": -0.11, "spin–orbit": -0.02}}]}], "notes": ["In ωB97M-V the lowest dissociative ionisation here is e⁻ + Pd(PF3)2 → Pd(PF3)⁺ + PF3 + 2 e⁻, at 9.56 eV. It's the lowest in the other methods too.", "In ωB97M-V the lowest dissociative attachment here is e⁻ + Pd(PF3)2 → Pd(PF3)⁻ + PF3, at 0.65 eV. It's the lowest in the other methods too."]}, "structures": [{"species": "Pd(PF3)2", "spin": "singlet", "in_ωB97X-D3(BJ)": {"parts": [{"part": "Pd", "count": 1, "Hirshfeld_charge_e": 0.18}, {"part": "PF3", "count": 2, "distances_Å": {"Pd–P": 2.213}, "Hirshfeld_charge_e": -0.09}], "angles_degrees": {"P–Pd–P": [142]}, "zero_point_energy_eV": 0.556, "atoms_Å": "Pd 0.000 0.000 0.000; F 1.314 1.340 -2.706; P 1.216 1.450 -1.147; F 0.745 2.938 -1.063; F 2.735 1.691 -0.844; F -2.980 -1.218 0.794; P -1.866 -0.184 1.175; F -1.817 -0.464 2.715; F -2.766 1.094 1.217"}}, {"species": "Pd(PF3)2⁺", "spin": "doublet", "⟨S²⟩_in_ωB97M-V": 0.75, "starts_relaxed": {"by the learned potential": 18, "by DFT": 3}, "in_ωB97X-D3(BJ)": {"parts": [{"part": "Pd", "count": 1, "Hirshfeld_charge_e": 0.54, "Hirshfeld_spin": 0.87}, {"part": "PF3", "count": 2, "distances_Å": {"Pd–P": 2.341}, "Hirshfeld_charge_e": 0.23, "Hirshfeld_spin": 0.06}], "angles_degrees": {"P–Pd–P": [180]}, "zero_point_energy_eV": 0.591, "atoms_Å": "Pd 0.000 0.000 0.000; F 2.185 0.073 -2.484; P 1.729 0.915 -1.286; F 1.429 2.272 -1.933; F 3.048 1.184 -0.552; F -2.843 -1.622 0.486; P -1.738 -0.912 1.277; F -1.335 -1.977 2.304; F -2.532 0.085 2.130"}}, {"species": "Pd(PF3)2⁻", "spin": "doublet", "⟨S²⟩_in_ωB97M-V": 0.76, "starts_relaxed": {"by the learned potential": 14, "by DFT": 3}, "in_ωB97X-D3(BJ)": {"parts": [{"part": "Pd", "count": 1, "Hirshfeld_charge_e": 0.01, "Hirshfeld_spin": 0.29}, {"part": "PF3", "count": 2, "distances_Å": {"Pd–P": 2.166}, "Hirshfeld_charge_e": -0.51, "Hirshfeld_spin": 0.35}], "angles_degrees": {"P–Pd–P": [151]}, "zero_point_energy_eV": 0.515, "atoms_Å": "Pd 0.000 0.000 0.000; F 1.669 0.762 -2.715; P 1.269 1.237 -1.245; F 0.898 2.728 -1.739; F 2.724 1.677 -0.760; F -2.838 -1.499 0.672; P -1.843 -0.325 1.092; F -1.823 -0.612 2.661; F -3.039 0.751 1.225"}}], "run_times": ["ωB97X-D3(BJ) relaxations of a neutral species, with its vibrations, and its single points in four functionals and with spin–orbit coupling, and its ions at that structure, its Hartree–Fock orbitals and its dipole in small fields, in PySCF (9 atoms): 1,265 s on 8 vCPUs (AMD EPYC).", "search over the ions' shapes, conformers and spins, with the learned potential OrbMol-v2, 3 runs (4 to 9 atoms): 15 to 19 s each on 4 vCPUs (AMD EPYC).", "ωB97X-D3(BJ) relaxations of a cation, with its vibrations, and its single points in four functionals and with spin–orbit coupling, in PySCF (9 atoms): 1,745 s on 8 vCPUs (AMD EPYC).", "ωB97X-D3(BJ) relaxations of an anion, with its vibrations, and its single points in four functionals and with spin–orbit coupling, in PySCF (9 atoms): 1,793 s on 8 vCPUs (AMD EPYC).", "ωB97X-D3(BJ) relaxations of a neutral species, with its vibrations, and its single points in four functionals and with spin–orbit coupling, and its ions at that structure, its Hartree–Fock orbitals and its dipole in small fields, in PySCF, 2 runs (4 to 5 atoms): 63 to 307 s each on 4 vCPUs (AMD EPYC).", "ωB97X-D3(BJ) relaxations of a cation, with its vibrations, and its single points in four functionals and with spin–orbit coupling, in PySCF, 2 runs (4 to 5 atoms): 135 to 306 s each on 4 vCPUs (AMD EPYC).", "ωB97X-D3(BJ) relaxations of an anion, with its vibrations, and its single points in four functionals and with spin–orbit coupling, in PySCF, 2 runs (4 to 5 atoms): 226 to 480 s each on 4 vCPUs (AMD EPYC)."]}